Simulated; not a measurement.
{"capacitor": "A film of polar (Pca2₁) HfO₂ (001), 8 cation planes thick, at the polar bulk's lattice, between O-ended RuO₂(100) electrodes, polarised upwards, with one O moved from the film's outermost layer into the electrode at the top face", "model": "It's a periodic stack at 0 K, which starts as one domain with abrupt, coherent interfaces, though the search may move their outermost anions. One slab of the electrode joins the film's top to the next image's bottom, which shorts the capacitor. The cell's area is 78.5 Å², each plane has 6 of the film's cations, and the electrodes are strained onto it. Unless a change is named, the film starts stoichiometric, with each face ending in half of a plane of O, one for each outermost cation. Polarisation is counted from the cubic fluorite's, with every O kept between its two planes of cations.", "method": "Plane-wave PAW DFT in VASP 6.6.1 at 520 eV, with 2 irreducible k-points, Gaussian smearing of 0.15 eV and no spin. For each face the learned potential PET-MAD proposed structures, from a basin-hopping search of the registry and the outermost atoms' places, at one orientation of the electrode. Where it found several low ones, they were ranked by three DFT steps each, in a film of 6 cation planes whose middle was held as in the bulk. The whole stack's atoms and its third cell vector were then relaxed in r²SCAN+rVV10, with PET-MAD proposing the steps. Every other method is a single point on that structure. In that relaxed stack PET-MAD tried 18 anions to take and 24 places for the atom. After three DFT steps its best starts had -0.47 eV (where the defect left its sort of site), 0.00 eV and -0.48 eV (where the defect left its sort of site) over the one that was relaxed in r²SCAN+rVV10, as a neutral cell. The defect repeats every 79 Å² (1.3×10¹⁴ cm⁻²), with its nearest image 5.2 Å away. A defect can trade electrons with the electrodes, and a charged one is then a sheet of charge, which can cost more than a dilute one would. No atom enters or leaves the cell. Where atoms took each other's sites, the defect is given where it ended. The emptied site is carried with the cation planes beside it. The bands' shifts are those of the electrostatic potential at the cations. A barrier is the distance from the Fermi level to the film's band edge, extrapolated to its outermost cations along the straight line of the electrostatic potential at its middle's atoms, whose slope is the field. In a polar (001) fluorite that line is fitted with a tail from each face, which falls to 31% a plane, so its field is the one that the middle would have without the faces' distortions. r²SCAN+rVV10's edges are those of a crystal that repeats the film's middle, on a Γ-centred mesh and without spin–orbit coupling. A layer's offset is null where it lacks a fifth or more of the bulk's anions. The outermost layer has the O on both sides of the outermost cations.", "known_errors": "Against measurements of which electrode takes more oxygen from Hf₀.₅Zr₀.₅O₂, three of four pairs are in the right order, which just misses our mark. TiN rightly comes before RuO₂, Mo and Pt, but W wrongly comes after Pt, by 0.3 eV (9%). Faces of nearly the same energy can have very different barriers, and the search can miss a lower one. Between HfO₂, Hf₀.₅Zr₀.₅O₂ and ZrO₂ on one electrode, beyond the usual shift between those films, 30% of the barriers differed by over 0.25 eV (14% of their mean), and the worst by 2.5 eV, which can reverse the change on switching. So such a difference may come from the face that was found, and not from the film or electrode.", "numerical_checks": "The relaxation took 11 DFT points, and left a largest force of 0.026 eV/Å. A single point with spin ended with moments of up to 1.34 µB, on Ru, and an energy 1.194 eV a cell lower.", "doubts": ["In the capacitor that it's compared with, spin moves r²SCAN+rVV10's barriers by up to 0.121 eV (2.5% of its gap), and the voltage across the film from -1.713 to -1.821 V (by 6%)."], "the_film's_bulk": {"lattice": "stress-free", "atoms_in_its_cell": 12, "that_cell's_r²SCAN+rVV10_edges_A": [5.221, 5.012, 5.035], "angles_deg": [90.0, 90.0, 90.0], "gaps_eV": {"r²SCAN+rVV10": 4.95, "PBEsol": 4.36, "LDA": 4.28, "RPBE": 4.54, "TASK": 5.82, "HSE06": 6.12}, "the_polar_phase's_r²SCAN+rVV10_polarisation_across_the_film_uC_per_cm2": 54.8, "its_PBEsol_optical_permittivity": 5.0}, "the_electrodes": {"crystal": "rutile RuO₂", "face": "O-ended RuO₂(100)", "r²SCAN+rVV10_bulk_a_b_c_A": [4.474, 4.474, 3.113], "principal_strains_to_fit_the_film_percent": [-1.7, -4.4], "atomic_planes": 15, "atoms_in_its_first_plane": {"O": 6}}, "energy_to_make_it_eV": {"r²SCAN+rVV10": 5.56, "PBEsol": 5.32, "LDA": 5.4, "RPBE": 5.35, "the_methods_agree_in_sign": "yes", "PBEsol_on_a_finer_k-mesh": 5.27, "r²SCAN+rVV10_with_spin": 5.82}, "without_the_defect": {"outcome": "It stays polar, with 70% of the bulk's polarisation across its middle.", "r²SCAN+rVV10_barriers_at_the_bottom_and_top_eV": {"for_electrons": [4.09, 2.37], "for_holes": [0.84, 2.55]}, "r²SCAN+rVV10_upward_field_MV_per_cm": -9.7}, "r²SCAN+rVV10_surroundings": {"the_emptied_site": {"height_above_the_bottom_cation_plane_A": 18.91, "its_nearest_atoms_before_A": "Ru 1.85; Hf 1.94; O 2.56; O 2.64; O 2.68; O 2.69; O 2.69; O 2.70", "and_after_A": "Hf 2.07; Ru 2.08; O 2.49; O 2.56; O 2.60; O 2.63; O 2.64; O 2.71"}, "the_moved_or_added_atom": {"height_above_the_bottom_cation_plane_A": 22.05, "its_nearest_atoms_A": "Ru 1.90; Ru 1.92; O 2.14; O 2.17; O 2.21; O 2.31; O 2.50; Ru 2.69", "Bader_charge_e": -0.63, "depth_past_the_electrode's_first_plane_of_metal_A": 1.83}, "electrons_that_the_electrode's_own_atoms_gain_at_the_bottom_and_top_by_Bader": [0.04, 0.17], "cation_planes_from_the_bottom": {"height_A": [0.0, 2.47, 5.06, 7.58, 10.12, 12.64, 15.19, 17.63], "cations'_offset_above_their_layer's_anions_A": [null, 0.12, 0.19, 0.19, 0.2, 0.2, 0.2, null], "that_offset_in_the_bulk_A": [0.29, 0.29, 0.29, 0.29, 0.29, 0.29, 0.29, 0.29], "states_at_the_Fermi_level_per_eV_and_cation": [0.068, 0.0041, 0.00054, 4.2e-05, 1.3e-05, 0.00011, 0.002, 0.043], "cations'_mean_Bader_charge_e": [2.64, 2.66, 2.66, 2.66, 2.66, 2.65, 2.65, 2.6], "that_offset_without_the_defect_A": [null, 0.14, 0.21, 0.21, 0.21, 0.21, 0.2, null], "the_defect's_shift_of_the_bands_against_the_Fermi_level_eV": [-0.04, -0.07, -0.09, -0.13, -0.18, -0.25, -0.32, -0.37]}}, "r²SCAN+rVV10_structure": {"formula": "O156Hf48Ru30", "cell_A": [[5.221, 0.0, 0.0], [0.0, 15.035, 0.0], [-1.937, -6.497, 32.211]], "only_these_atoms_are_printed": "those within 4.5 Å of the defect", "the_emptied_site_x_y_z_A": [5.08, 8.58, 18.91], "atoms_x_y_z_A": "Hf 4.96 9.87 15.33; O 0.75 6.38 15.84; O 3.28 10.94 15.84; O 3.48 6.13 16.26; O 0.84 11.34 16.26; O 1.12 8.71 16.65; O 3.80 8.65 16.69; Hf 5.02 7.12 17.44; Hf 2.41 10.12 17.64; Hf 0.05 12.64 17.87; O 1.49 6.40 18.44; O 3.77 11.28 18.45; O 3.63 3.41 18.74; O 4.09 5.91 18.81; O 0.96 10.96 18.85; O 0.99 3.51 18.94; O 2.61 8.75 19.17; Ru 2.75 6.91 20.10; Ru 1.05 1.67 20.11; Ru 4.65 4.22 20.28; Ru 1.11 9.50 20.29; Ru 4.49 11.76 20.30; O 4.56 2.22 20.75; O 0.64 5.55 20.95; O 3.02 5.07 20.97; O 1.12 14.98 21.03; O 1.29 7.76 21.06; O 4.64 10.02 21.08; O 2.02 2.47 21.52; O 3.84 7.55 21.54; O 3.71 14.98 21.71; O 2.06 10.05 21.78; O 5.21 3.83 22.05; Ru 1.80 4.36 22.37; Ru 0.23 6.87 22.41; Ru 3.55 1.75 22.47; Ru 3.65 9.27 22.56; O 1.81 6.11 23.29; O 5.19 1.05 23.33; O 3.30 3.55 23.33; O 4.42 6.05 23.87; O 2.58 1.04 23.98; O 0.91 3.58 24.04; Ru 4.49 4.30 24.78; Ru 0.97 1.79 24.82; O 2.92 5.05 25.63; O 4.57 2.51 25.65; O 0.31 5.03 26.24"}, "notes_on_the_results": {"doubts": ["Spin moves one of its differences of energy by 0.26 eV a cell (by 5%), as is shown beside it."]}, "run_times": ["r²SCAN+rVV10 relaxation of the film's bulk crystal in VASP (12 atoms): 678 s on 32 vCPUs (AMD EPYC).", "r²SCAN+rVV10, PBEsol, LDA, RPBE, TASK band edges of the film's bulk crystal in VASP (12 atoms): 100 s on 32 vCPUs (AMD EPYC).", "HSE06 band edges of the film's bulk crystal in VASP (12 atoms): 1,671 s on 32 vCPUs (AMD EPYC).", "r²SCAN+rVV10 Berry phases and PBEsol optical permittivity of the film's bulk crystal in VASP (12 atoms): 1,045 s on 32 vCPUs (AMD EPYC).", "r²SCAN+rVV10 relaxation of an electrode's bulk crystal in VASP (6 atoms): 665 s on 16 vCPUs (AMD EPYC).", "search for an interface's structure with the learned potential PET-MAD, 2 runs (162 atoms): 1,207 to 1,209 s each on 32 vCPUs (AMD EPYC).", "first relaxation of a capacitor with the learned potential PET-MAD, 8 runs (198 to 234 atoms): 23 to 53 s each on 8 vCPUs (AMD EPYC).", "r²SCAN+rVV10 relaxation of a capacitor in VASP, with steps from PET-MAD, 13 runs (198 to 234 atoms): 2,589 to 11,574 s each on 32 vCPUs (AMD EPYC, Intel Xeon).", "search for a defect's site with the learned potential PET-MAD (234 atoms): 559 s on 32 vCPUs (AMD EPYC).", "r²SCAN+rVV10 single point of a capacitor in VASP, with Bader charges by critic2, 2 runs (234 atoms): 3,489 to 3,818 s each on 32 vCPUs (AMD EPYC).", "PBEsol, LDA, RPBE single points of a capacitor in VASP, 2 runs (234 atoms): 1,465 to 1,567 s each on 32 vCPUs (Intel Xeon).", "PBEsol single point of a capacitor in VASP, 2 runs (234 atoms): 1,925 to 2,186 s each on 32 vCPUs (AMD EPYC).", "r²SCAN+rVV10 single point of a capacitor with spin in VASP, 2 runs (234 atoms): 5,348 to 6,064 s each on 32 vCPUs (AMD EPYC).", "TASK single point of a capacitor in VASP (234 atoms): 2,484 s on 32 vCPUs (AMD EPYC).", "r²SCAN+rVV10 band edges and Berry phase of a crystal that repeats the film's middle in VASP (12 atoms): 77 s on 32 vCPUs (Intel Xeon)."]}